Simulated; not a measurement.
{"material": "amorphous Ba₀.₈Ga₀.₂O₀.₈N₀.₂ on 3C-SiC", "family": "amorphous insulators on silicon, germanium and other cubic channels", "design": {"channel": "3C-SiC", "host": "Ba", "guest": "Ga", "share": 0.2, "nitrogen": 0.2}, "what": "one periodic stack of amorphous Ba₀.₈Ga₀.₂O₀.₈N₀.₂ and 3C-SiC(001), with two interfaces", "formula": "Ba32Ga8C60N12O46Si70", "method": "A stack is periodic, with two abrupt interfaces on 3C-SiC(001), and has no native oxide, interlayer, hydrogen or fixed charge. Both of the channel's faces end in Si. The insulator has just enough extra anions to take the electrons of the faces' cut bonds. The insulator was melted and quenched between the faces by the learned potential PET-MAD, with every mass set to 25 u, under restraints that keep the channel whole, its back bonds free of anions, the anions apart and the film unpolarised. Then r²SCAN relaxed it for up to about eight steps at one k-point, with the channel's inner planes held, and lined up the two sides by the potentials at their atoms. The insulator's edges are medians over 5 cells of the glass alone, which PET-MAD quenched and r²SCAN relaxed. They are from PBE0 with 1/ε∞ of exact exchange, in one snapshot of PET-MAD's zero-point and 300 K vibrations. The channel's edges are HSE06's at r²SCAN's lattice, with the valence edge raised as spin–orbit coupling raises r²SCAN's. The code is our DFT code, but for the channel's lattice and spin–orbit shift and the glass's ε∞, which are VASP's.", "check_against_measurements": {"summary": "This method failed its check, against internal photoemission from one group on 12 channels and photoemission from seven groups on silicon. Between channels, a change in the insulator's conduction edge over the channel's valence edge was 0.68 eV off (root mean square), where 0.5 was allowed and predicting no change gives 0.70. A change of insulator was 0.69 eV off for electrons, against 0.64, and 0.87 for holes, against 0.92. Without silica, both were about twice as far off as predicting no change. Against internal photoemission, the conduction edges of insulators other than silica lay 0.5 eV too low on silicon, on average, and 0.5 eV too high on germanium. Barriers for holes were 0.7 eV too high on average, and Al₂O₃'s and HfO₂'s on silicon 0.9 to 2.3 eV too high. Nine of the alloy channels weren't compared, SiGe among them. The channel's gap, which the barrier for electrons subtracts, is unchecked, as are the density, the permittivity and the bonds.", "properties": {}}, "caveats": ["The potential feels no long-range field, and it sets where the ions near the interface end up, and so the interface's dipole. Melting eight pairs again in r²SCAN moved their mean barriers by up to 0.7 eV, and the standard errors leave that out.", "A stack has a gap if r²SCAN gives it over 0.3 eV at its one k-point. The others are averaged in, and the mean is unsound if they are the majority.", "By our own rule, a cell is partly crystallised if its cations' strongest Bragg peak is over half a perfect crystal's. Glassy ones have 0.15 to 0.4 of it, and some lie between.", "The hybrid's gaps of these glasses can miss those of real films by about 2 eV either way. Silica's is 9.9 eV against a measured 8.9 (Afanas'ev and Stesmans, 2000)."], "this_stack": {"electron_barrier_ev": 0.616, "hole_barrier_ev": -0.307, "r2scan_gap_at_one_k_point_ev": 0.193}, "mean_of_all_stacks": {"electron_barrier_ev": 0.769, "hole_barrier_ev": -0.463, "percent_with_a_gap": 60.0}, "partly_crystallised": false, "strongest_bragg_peak_of_the_cations": 0.441, "mean_atom_of_the_channel_faces": {"bonds_to_insulator_anions": 2.0, "bonds_to_insulator_cations": 0.0, "bonds_along_the_face": 0.0, "share_with_under_four_bonds": 0.0}, "largest_force_left_ev_angstrom": 0.307, "quench_ps": 13.8, "structure_from_learned_potential": {"lattice_angstrom": [[8.708, 4.354, 0.0], [-4.354, 8.708, 0.0], [0.0, 0.0, 38.726]], "sites_fractional": [["Si", 0.0296, 0.0233, 0.3436], ["Si", 0.3202, 0.1036, 0.3316], ["Si", 0.1826, 0.3946, 0.3329], ["Si", 0.4664, 0.4963, 0.3412], ["Si", 0.3905, 0.7967, 0.3334], ["Si", 0.6772, 0.8902, 0.3396], ["Si", 0.6051, 0.2017, 0.3348], ["Si", 0.8959, 0.2978, 0.3351], ["Si", 0.8324, 0.5984, 0.3416], ["Si", 0.1102, 0.7068, 0.3337], ["C", 0.2506, 0.2503, 0.307], ["C", 0.3537, 0.9488, 0.3065], ["C", 0.4434, 0.6432, 0.3093], ["C", 0.5469, 0.3563, 0.3114], ["C", 0.6514, 0.0457, 0.31], ["C", 0.7496, 0.7437, 0.3131], ["C", 0.8526, 0.452, 0.3097], ["C", 0.9549, 0.1485, 0.3103], ["C", 0.0526, 0.8624, 0.3114], ["C", 0.1477, 0.551, 0.3074], ["Si", 0.0991, 0.1984, 0.2799], ["Si", 0.1986, 0.9025, 0.2802], ["Si", 0.2989, 0.5984, 0.2796], ["Si", 0.4018, 0.303, 0.2801], ["Si", 0.5042, 0.9992, 0.2797], ["Si", 0.6007, 0.6952, 0.2822], ["Si", 0.6991, 0.4044, 0.2817], ["Si", 0.8031, 0.0966, 0.2816], ["Si", 0.8989, 0.8033, 0.2828], ["Si", 0.9978, 0.5004, 0.2798], ["C", 0.15, 0.05, 0.253], ["C", 0.45, 0.15, 0.253], ["C", 0.35, 0.45, 0.253], ["C", 0.65, 0.55, 0.253], ["C", 0.55, 0.85, 0.253], ["C", 0.85, 0.95, 0.253], ["C", 0.75, 0.25, 0.253], ["C", 0.05, 0.35, 0.253], ["C", 0.95, 0.65, 0.253], ["C", 0.25, 0.75, 0.253], ["Si", 0.0, 0.0, 0.2249], ["Si", 0.3, 0.1, 0.2249], ["Si", 0.2, 0.4, 0.2249], ["Si", 0.5, 0.5, 0.2249], ["Si", 0.4, 0.8, 0.2249], ["Si", 0.7, 0.9, 0.2249], ["Si", 0.6, 0.2, 0.2249], ["Si", 0.9, 0.3, 0.2249], ["Si", 0.8, 0.6, 0.2249], ["Si", 0.1, 0.7, 0.2249], ["C", 0.25, 0.25, 0.1968], ["C", 0.35, 0.95, 0.1968], ["C", 0.45, 0.65, 0.1968], ["C", 0.55, 0.35, 0.1968], ["C", 0.65, 0.05, 0.1968], ["C", 0.75, 0.75, 0.1968], ["C", 0.85, 0.45, 0.1968], ["C", 0.95, 0.15, 0.1968], ["C", 0.05, 0.85, 0.1968], ["C", 0.15, 0.55, 0.1968], ["Si", 0.1, 0.2, 0.1687], ["Si", 0.2, 0.9, 0.1687], ["Si", 0.3, 0.6, 0.1687], ["Si", 0.4, 0.3, 0.1687], ["Si", 0.5, 1.0, 0.1687], ["Si", 0.6, 0.7, 0.1687], ["Si", 0.7, 0.4, 0.1687], ["Si", 0.8, 0.1, 0.1687], ["Si", 0.9, 0.8, 0.1687], ["Si", 1.0, 0.5, 0.1687], ["C", 0.15, 0.05, 0.1405], ["C", 0.45, 0.15, 0.1405], ["C", 0.35, 0.45, 0.1405], ["C", 0.65, 0.55, 0.1405], ["C", 0.55, 0.85, 0.1405], ["C", 0.85, 0.95, 0.1405], ["C", 0.75, 0.25, 0.1405], ["C", 0.05, 0.35, 0.1405], ["C", 0.95, 0.65, 0.1405], ["C", 0.25, 0.75, 0.1405], ["Si", 0.0, 0.0, 0.1124], ["Si", 0.3, 0.1, 0.1124], ["Si", 0.2, 0.4, 0.1124], ["Si", 0.5, 0.5, 0.1124], ["Si", 0.4, 0.8, 0.1124], ["Si", 0.7, 0.9, 0.1124], ["Si", 0.6, 0.2, 0.1124], ["Si", 0.9, 0.3, 0.1124], ["Si", 0.8, 0.6, 0.1124], ["Si", 0.1, 0.7, 0.1124], ["C", 0.25, 0.25, 0.0843], ["C", 0.35, 0.95, 0.0843], ["C", 0.45, 0.65, 0.0843], ["C", 0.55, 0.35, 0.0843], ["C", 0.65, 0.05, 0.0843], ["C", 0.75, 0.75, 0.0843], ["C", 0.85, 0.45, 0.0843], ["C", 0.95, 0.15, 0.0843], ["C", 0.05, 0.85, 0.0843], ["C", 0.15, 0.55, 0.0843], ["Si", 0.1, 0.202, 0.0565], ["Si", 0.2031, 0.9037, 0.0546], ["Si", 0.3011, 0.6021, 0.0566], ["Si", 0.3991, 0.2968, 0.0565], ["Si", 0.4957, 0.9978, 0.0545], ["Si", 0.5998, 0.6972, 0.0559], ["Si", 0.7009, 0.3966, 0.057], ["Si", 0.7992, 0.0988, 0.0564], ["Si", 0.8994, 0.8014, 0.0564], ["Si", 0.9978, 0.5043, 0.0573], ["C", 0.1507, 0.0584, 0.0259], ["C", 0.4449, 0.1491, 0.0255], ["C", 0.3495, 0.4485, 0.03], ["C", 0.6526, 0.5431, 0.0285], ["C", 0.5465, 0.8438, 0.0254], ["C", 0.8484, 0.9499, 0.0275], ["C", 0.7477, 0.247, 0.0281], ["C", 0.0466, 0.3565, 0.0295], ["C", 0.9489, 0.6522, 0.028], ["C", 0.253, 0.751, 0.0261], ["Si", 0.9993, 0.9997, 0.9998], ["Si", 0.2876, 0.133, 0.9952], ["Si", 0.1929, 0.4227, 0.0037], ["Si", 0.5068, 0.4691, 0.0022], ["Si", 0.4059, 0.7687, 0.9955], ["Si", 0.6998, 0.8971, 0.0001], ["Si", 0.5988, 0.1965, 0.9984], ["Si", 0.8991, 0.302, 0.0031], ["Si", 0.8002, 0.597, 0.0014], ["Si", 0.0952, 0.7118, 0.9999], ["Ba", 0.7154, 0.0919, 0.4244], ["O", 0.3315, 0.0989, 0.5243], ["O", 0.6702, 0.5573, 0.5824], ["O", 0.3931, 0.5056, 0.5437], ["Ga", 0.9726, 0.683, 0.6627], ["Ba", 0.3197, 0.6071, 0.4205], ["O", 0.4095, 0.7144, 0.6002], ["N", 0.3775, 0.4132, 0.6447], ["Ba", 0.6494, 0.0969, 0.8036], ["Ba", 0.1818, 0.5705, 0.5012], ["N", 0.5535, 0.3388, 0.9745], ["Ba", 0.5068, 0.3487, 0.4909], ["Ba", 0.188, 0.5431, 0.5981], ["N", 0.5869, 0.4833, 0.7211], ["O", 0.477, 0.1004, 0.4565], ["O", 0.6554, 0.0449, 0.9785], ["O", 0.0432, 0.347, 0.3566], ["O", 0.7534, 0.9084, 0.3753], ["Ba", 0.8301, 0.2405, 0.9176], ["Ga", 0.3356, 0.0087, 0.4806], ["Ba", 0.8424, 0.365, 0.5832], ["Ba", 0.6948, 0.6287, 0.8431], ["O", 0.8532, 0.4481, 0.9798], ["O", 0.7351, 0.0476, 0.7456], ["Ba", 0.0513, 0.0508, 0.6126], ["Ba", 0.3366, 0.4484, 0.8147], ["O", 0.7956, 0.8838, 0.4616], ["Ba", 0.2874, 0.2012, 0.4154], ["O", 0.655, 0.167, 0.5746], ["O", 0.9698, 0.0444, 0.3816], ["O", 0.3125, 0.0159, 0.6124], ["O", 0.5556, 0.6027, 0.469], ["Ba", 0.174, 0.9034, 0.9212], ["Ga", 0.4881, 0.7467, 0.4959], ["O", 0.166, 0.066, 0.4611], ["Ba", 0.2617, 0.877, 0.5554], ["O", 0.5435, 0.3166, 0.7907], ["Ba", 0.4, 0.2594, 0.5856], ["Ba", 0.9946, 0.5241, 0.7399], ["Ba", 0.5625, 0.9449, 0.6072], ["O", 0.9927, 0.5818, 0.5467], ["O", 0.252, 0.4679, 0.7433], ["Ba", 0.0759, 0.1817, 0.5156], ["O", 0.7922, 0.2741, 0.4719], ["O", 0.4589, 0.1519, 0.3559], ["O", 0.2325, 0.2909, 0.9798], ["Ba", 0.7038, 0.2256, 0.7], ["N", 0.5828, 0.7908, 0.5364], ["O", 0.946, 0.1586, 0.9801], ["O", 0.3045, 0.0723, 0.9571], ["O", 0.5152, 0.5508, 0.3778], ["Ba", 0.6652, 0.7164, 0.4134], ["Ga", 0.8562, 0.365, 0.822], ["N", 0.0454, 0.8551, 0.9767], ["N", 0.799, 0.4986, 0.789], ["Ba", 0.2842, 0.2726, 0.9129], ["O", 0.1948, 0.0592, 0.3566], ["O", 0.3934, 0.8194, 0.956], ["O", 0.3118, 0.4331, 0.3579], ["O", 0.2792, 0.4013, 0.4557], ["N", 0.0517, 0.133, 0.8972], ["Ba", 0.8078, 0.648, 0.497], ["Ba", 0.9923, 0.0724, 0.7523], ["O", 0.9888, 0.98, 0.5523], ["O", 0.1064, 0.2832, 0.5892], ["Ga", 0.3961, 0.489, 0.7153], ["Ba", 0.7099, 0.0355, 0.5181], ["Ga", 0.5135, 0.635, 0.5639], ["O", 0.8065, 0.4187, 0.8656], ["O", 0.7436, 0.7419, 0.979], ["Ba", 0.5465, 0.6487, 0.9241], ["Ba", 0.3039, 0.8069, 0.6612], ["O", 0.5209, 0.8443, 0.3568], ["Ga", 0.0625, 0.1805, 0.8516], ["O", 0.0746, 0.7787, 0.6257], ["N", 0.3207, 0.8113, 0.4801], ["Ga", 0.6431, 0.4404, 0.7658], ["Ba", 0.7027, 0.8014, 0.7205], ["O", 0.7815, 0.5359, 0.3776], ["O", 0.5737, 0.8306, 0.6662], ["O", 0.7503, 0.2474, 0.3568], ["Ba", 0.1091, 0.3425, 0.6661], ["O", 0.0012, 0.6145, 0.4527], ["N", 0.9597, 0.7644, 0.7051], ["Ba", 0.6115, 0.5734, 0.6472], ["O", 0.4694, 0.5741, 0.8651], ["O", 0.9477, 0.258, 0.7118], ["Ba", 0.9298, 0.4052, 0.4242], ["N", 0.3365, 0.5126, 0.6652], ["O", 0.4551, 0.6087, 0.9821], ["Ba", 0.8723, 0.7432, 0.5825], ["O", 0.2514, 0.7492, 0.3568], ["N", 0.9214, 0.5178, 0.6416], ["O", 0.9828, 0.6615, 0.3581], ["O", 0.1467, 0.5608, 0.9802], ["Ba", 0.0281, 0.8703, 0.4322], ["N", 0.9285, 0.1921, 0.8149], ["O", 0.2305, 0.262, 0.8439]]}, "structure_after_r2scan": {"lattice_angstrom": [[8.708, 4.354, 0.0], [-4.354, 8.708, 0.0], [0.0, 0.0, 38.726]], "sites_fractional": [["Si", 0.03, 0.0205, 0.3438], ["Si", 0.3212, 0.1039, 0.3321], ["Si", 0.1861, 0.3963, 0.3333], ["Si", 0.471, 0.4995, 0.3413], ["Si", 0.3912, 0.7976, 0.3331], ["Si", 0.6755, 0.892, 0.3412], ["Si", 0.6051, 0.2019, 0.3349], ["Si", 0.8971, 0.2985, 0.3355], ["Si", 0.8322, 0.5959, 0.3419], ["Si", 0.1096, 0.7067, 0.3337], ["C", 0.2517, 0.251, 0.3072], ["C", 0.354, 0.9499, 0.3064], ["C", 0.4438, 0.6443, 0.3089], ["C", 0.5479, 0.3569, 0.3113], ["C", 0.6509, 0.0457, 0.3101], ["C", 0.7494, 0.7449, 0.314], ["C", 0.8536, 0.4516, 0.3095], ["C", 0.9552, 0.1481, 0.3107], ["C", 0.0531, 0.8617, 0.3111], ["C", 0.1482, 0.5511, 0.3074], ["Si", 0.0997, 0.1984, 0.2804], ["Si", 0.199, 0.9031, 0.2804], ["Si", 0.2993, 0.5984, 0.2798], ["Si", 0.4024, 0.3036, 0.2805], ["Si", 0.5046, 0.9992, 0.2799], ["Si", 0.6013, 0.6962, 0.2826], ["Si", 0.6998, 0.4043, 0.2819], ["Si", 0.803, 0.0965, 0.282], ["Si", 0.8987, 0.8031, 0.2833], ["Si", 0.9984, 0.5005, 0.28], ["C", 0.15, 0.05, 0.253], ["C", 0.45, 0.15, 0.253], ["C", 0.35, 0.45, 0.253], ["C", 0.65, 0.55, 0.253], ["C", 0.55, 0.85, 0.253], ["C", 0.85, 0.95, 0.253], ["C", 0.75, 0.25, 0.253], ["C", 0.05, 0.35, 0.253], ["C", 0.95, 0.65, 0.253], ["C", 0.25, 0.75, 0.253], ["Si", 0.0, 0.0, 0.2249], ["Si", 0.3, 0.1, 0.2249], ["Si", 0.2, 0.4, 0.2249], ["Si", 0.5, 0.5, 0.2249], ["Si", 0.4, 0.8, 0.2249], ["Si", 0.7, 0.9, 0.2249], ["Si", 0.6, 0.2, 0.2249], ["Si", 0.9, 0.3, 0.2249], ["Si", 0.8, 0.6, 0.2249], ["Si", 0.1, 0.7, 0.2249], ["C", 0.25, 0.25, 0.1968], ["C", 0.35, 0.95, 0.1968], ["C", 0.45, 0.65, 0.1968], ["C", 0.55, 0.35, 0.1968], ["C", 0.65, 0.05, 0.1968], ["C", 0.75, 0.75, 0.1968], ["C", 0.85, 0.45, 0.1968], ["C", 0.95, 0.15, 0.1968], ["C", 0.05, 0.85, 0.1968], ["C", 0.15, 0.55, 0.1968], ["Si", 0.1, 0.2, 0.1687], ["Si", 0.2, 0.9, 0.1687], ["Si", 0.3, 0.6, 0.1687], ["Si", 0.4, 0.3, 0.1687], ["Si", 0.5, 1.0, 0.1687], ["Si", 0.6, 0.7, 0.1687], ["Si", 0.7, 0.4, 0.1687], ["Si", 0.8, 0.1, 0.1687], ["Si", 0.9, 0.8, 0.1687], ["Si", 1.0, 0.5, 0.1687], ["C", 0.15, 0.05, 0.1405], ["C", 0.45, 0.15, 0.1405], ["C", 0.35, 0.45, 0.1405], ["C", 0.65, 0.55, 0.1405], ["C", 0.55, 0.85, 0.1405], ["C", 0.85, 0.95, 0.1405], ["C", 0.75, 0.25, 0.1405], ["C", 0.05, 0.35, 0.1405], ["C", 0.95, 0.65, 0.1405], ["C", 0.25, 0.75, 0.1405], ["Si", 0.0, 0.0, 0.1124], ["Si", 0.3, 0.1, 0.1124], ["Si", 0.2, 0.4, 0.1124], ["Si", 0.5, 0.5, 0.1124], ["Si", 0.4, 0.8, 0.1124], ["Si", 0.7, 0.9, 0.1124], ["Si", 0.6, 0.2, 0.1124], ["Si", 0.9, 0.3, 0.1124], ["Si", 0.8, 0.6, 0.1124], ["Si", 0.1, 0.7, 0.1124], ["C", 0.25, 0.25, 0.0843], ["C", 0.35, 0.95, 0.0843], ["C", 0.45, 0.65, 0.0843], ["C", 0.55, 0.35, 0.0843], ["C", 0.65, 0.05, 0.0843], ["C", 0.75, 0.75, 0.0843], ["C", 0.85, 0.45, 0.0843], ["C", 0.95, 0.15, 0.0843], ["C", 0.05, 0.85, 0.0843], ["C", 0.15, 0.55, 0.0843], ["Si", 0.1005, 0.202, 0.056], ["Si", 0.2032, 0.904, 0.0543], ["Si", 0.3012, 0.602, 0.0563], ["Si", 0.399, 0.2975, 0.0562], ["Si", 0.4958, 0.9981, 0.0545], ["Si", 0.5996, 0.697, 0.0557], ["Si", 0.7011, 0.3967, 0.0566], ["Si", 0.7993, 0.0989, 0.0562], ["Si", 0.8996, 0.8013, 0.0561], ["Si", 0.998, 0.5039, 0.0569], ["C", 0.1519, 0.0587, 0.0259], ["C", 0.4455, 0.1494, 0.0264], ["C", 0.3496, 0.4495, 0.0299], ["C", 0.6525, 0.5436, 0.0288], ["C", 0.5462, 0.8437, 0.0261], ["C", 0.8488, 0.9501, 0.028], ["C", 0.7485, 0.2471, 0.0284], ["C", 0.0468, 0.3561, 0.0295], ["C", 0.949, 0.6522, 0.0282], ["C", 0.2529, 0.7506, 0.0267], ["Si", 0.9995, 0.0003, 0.9999], ["Si", 0.2914, 0.1344, 0.9953], ["Si", 0.1932, 0.4215, 0.0034], ["Si", 0.5071, 0.4715, 0.0016], ["Si", 0.4049, 0.7693, 0.9962], ["Si", 0.6995, 0.8972, 0.0008], ["Si", 0.5984, 0.196, 0.9989], ["Si", 0.8988, 0.3017, 0.0029], ["Si", 0.8003, 0.5971, 0.0018], ["Si", 0.096, 0.7122, 0.9998], ["Ba", 0.6863, 0.116, 0.4253], ["O", 0.3414, 0.1076, 0.5265], ["O", 0.6732, 0.521, 0.5726], ["O", 0.3773, 0.5232, 0.54], ["Ga", 0.9847, 0.6666, 0.6589], ["Ba", 0.3332, 0.6266, 0.4185], ["O", 0.4371, 0.6956, 0.6018], ["N", 0.3951, 0.3923, 0.6439], ["Ba", 0.6654, 0.1132, 0.8055], ["Ba", 0.1637, 0.5912, 0.4974], ["N", 0.5514, 0.3376, 0.9758], ["Ba", 0.4817, 0.3521, 0.4894], ["Ba", 0.2156, 0.5217, 0.597], ["N", 0.6091, 0.4456, 0.7196], ["O", 0.447, 0.1252, 0.4537], ["O", 0.6535, 0.0431, 0.9802], ["O", 0.0458, 0.3474, 0.3566], ["O", 0.7443, 0.9178, 0.3775], ["Ba", 0.8733, 0.2603, 0.9132], ["Ga", 0.3247, 0.0244, 0.4819], ["Ba", 0.8506, 0.3401, 0.5884], ["Ba", 0.6792, 0.5727, 0.8416], ["O", 0.8532, 0.4489, 0.9807], ["O", 0.7591, 0.047, 0.7489], ["Ba", 0.0599, 0.0153, 0.6188], ["Ba", 0.3429, 0.4427, 0.817], ["O", 0.7756, 0.9332, 0.4617], ["Ba", 0.253, 0.2073, 0.4151], ["O", 0.679, 0.1326, 0.5866], ["O", 0.9735, 0.0362, 0.3822], ["O", 0.3273, 0.9954, 0.6164], ["O", 0.5311, 0.613, 0.4652], ["Ba", 0.1817, 0.9193, 0.9207], ["Ga", 0.4815, 0.7547, 0.4946], ["O", 0.1503, 0.0881, 0.4665], ["Ba", 0.2842, 0.8704, 0.5596], ["O", 0.5841, 0.3618, 0.8003], ["Ba", 0.4218, 0.2359, 0.5918], ["Ba", 0.039, 0.5123, 0.7359], ["Ba", 0.5774, 0.9197, 0.6168], ["O", 0.9962, 0.5288, 0.544], ["O", 0.2943, 0.4906, 0.7496], ["Ba", 0.0916, 0.1885, 0.528], ["O", 0.7478, 0.3352, 0.4695], ["O", 0.4593, 0.153, 0.3562], ["O", 0.2329, 0.2896, 0.98], ["Ba", 0.738, 0.2114, 0.699], ["N", 0.5837, 0.7796, 0.5349], ["O", 0.9462, 0.1579, 0.9808], ["O", 0.3217, 0.0758, 0.9579], ["O", 0.5252, 0.5564, 0.3771], ["Ba", 0.6977, 0.7145, 0.418], ["Ga", 0.9103, 0.3717, 0.8167], ["N", 0.0474, 0.8564, 0.9775], ["N", 0.8445, 0.4953, 0.7827], ["Ba", 0.3435, 0.2849, 0.9126], ["O", 0.1947, 0.0582, 0.3563], ["O", 0.3851, 0.8238, 0.9577], ["O", 0.3164, 0.4371, 0.3578], ["O", 0.2271, 0.4274, 0.4479], ["N", 0.0865, 0.1497, 0.8967], ["Ba", 0.7758, 0.5678, 0.5024], ["Ba", 0.0229, 0.0664, 0.7541], ["O", 0.9979, 0.9605, 0.5556], ["O", 0.1192, 0.254, 0.5947], ["Ga", 0.4183, 0.4706, 0.7155], ["Ba", 0.7331, 0.0052, 0.5256], ["Ga", 0.5196, 0.6239, 0.5619], ["O", 0.8585, 0.4188, 0.8608], ["O", 0.7446, 0.7428, 0.9801], ["Ba", 0.5475, 0.6811, 0.9223], ["Ba", 0.3095, 0.7732, 0.6672], ["O", 0.5189, 0.8445, 0.357], ["Ga", 0.1122, 0.1816, 0.8507], ["O", 0.0951, 0.7515, 0.621], ["N", 0.3156, 0.8294, 0.4807], ["Ga", 0.6782, 0.4402, 0.7639], ["Ba", 0.7346, 0.7903, 0.7238], ["O", 0.7874, 0.528, 0.3775], ["O", 0.5802, 0.8044, 0.674], ["O", 0.7507, 0.2471, 0.3563], ["Ba", 0.1365, 0.3233, 0.6624], ["O", 0.9475, 0.6329, 0.4548], ["N", 0.9947, 0.757, 0.7], ["Ba", 0.6132, 0.5498, 0.6468], ["O", 0.4699, 0.5174, 0.8786], ["O", 0.9831, 0.245, 0.7111], ["Ba", 0.9414, 0.4134, 0.4261], ["N", 0.347, 0.4898, 0.6687], ["O", 0.4597, 0.6127, 0.9819], ["Ba", 0.8896, 0.7073, 0.5794], ["O", 0.2514, 0.7507, 0.356], ["N", 0.9212, 0.5087, 0.638], ["O", 0.982, 0.6623, 0.3579], ["O", 0.1463, 0.5607, 0.981], ["Ba", 0.0099, 0.8929, 0.4395], ["N", 0.9929, 0.2033, 0.8119], ["O", 0.2934, 0.2298, 0.8446]]}, "definitions": "The barrier for holes is the channel's valence edge less the insulator's, and that for electrons is the insulator's conduction edge less the channel's. By our own rule, the glass's valence edge passes over one filled level for every 20 anions, which in oxides usually puts it 0.2 to 0.7 eV under the highest, and with nitrogen can put it further. Its conduction edge passes over up to as many empty levels that are spread over fewer than ten atoms.", "run_times": ["r²SCAN and HSE06 on the channel's crystal in our DFT code (8 atoms): 9 s on 16 vCPUs (AMD EPYC).", "melt, quench and vibrations of the glass with PET-MAD, 6 runs (100 atoms): 781 to 1,252 s each on 4 vCPUs (Intel Xeon).", "r²SCAN relaxation of the glass in our DFT code, 5 runs (100 atoms): 362 to 1,220 s each on 16 vCPUs (AMD EPYC, Intel Xeon).", "levels of the glass in our DFT code, once with HSE06 and twice with dielectric-dependent PBE0, 5 runs (100 atoms): 340 to 682 s each on 16 vCPUs (AMD EPYC, Intel Xeon).", "r²SCAN relaxation of the glass in our DFT code, with no result: 716 s on 16 vCPUs (Intel Xeon).", "melt and quench of the insulator on the channel with PET-MAD, 10 runs (228 atoms): 716 to 1,786 s each on 16 vCPUs (AMD EPYC, Intel Xeon).", "r²SCAN relaxation of the stack in our DFT code, 10 runs (228 atoms): 194 to 569 s each on 16 vCPUs (Intel Xeon)."]}